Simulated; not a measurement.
{"formula": "NbCo2B4", "space_group": "Immm", "property": "plasma frequency and Fermi velocity", "method": {"name": "r²SCAN", "program": "The DFT code and BoltzTraP2 26.3.1", "known_error": "In our tests on 28 metals, its plasma frequencies missed the measured ones by 13% in the median and were mostly too high, most of all in the magnets Fe and FeSn, at 1.7 and 2.6 times the measured."}, "notes": ["BoltzTraP2 interpolated the bands from 554 irreducible k-points. The sums over the Fermi surface are at 300 K, without spin–orbit coupling. The plasma frequency is Drude's, unscreened. All electrons are taken to have one mean free path λ, which isn't calculated. Correlations that make electrons heavier are left out.", "The remaining notes are on the crystal's structure and ground state.", "r²SCAN puts the magnetic metals Cr, Fe and Co too low in energy beside many of their compounds, so one that has been made can seem unstable, most of all where that element is among its competing phases."], "structure": {"cell": {"a": 3.032, "b": 3.12, "c": 12.399}, "sites": [["Nb", "2a", 0, 0, 0], ["Co", "4j", 0.5, 0, 0.1867], ["B", "4i", 0, 0, 0.4239], ["B", "4j", 0.5, 0, 0.3476]], "relaxed_in": "r²SCAN", "starting_structure": "a calculated one, made by putting other elements into a structure from the Materials Project or the Crystallography Open Database and relaxing it with the learned potential PET-OMat"}, "values": {"plasma_frequency_eV": 4.29, "rms_fermi_velocity_1e5_m_per_s": 5.03, "resistivity_times_mean_free_path_1e-16_ohm_m2": 13.9, "lowest_plasma_frequency_eV": 3.57, "highest_plasma_frequency_eV": 4.79, "resistivity_times_mean_free_path_along_best_axis_1e-16_ohm_m2": 11.0, "resistivity_times_mean_free_path_along_worst_axis_1e-16_ohm_m2": 20.3}, "ground_state": {"method": "r²SCAN", "program": "dft", "energy_above_hull_meV_per_atom": 10, "magnetic_order": "none"}, "notes_on_the_results": {"notes": ["The plasma frequency is 4.79 eV along b, 4.43 along a and 3.57 along c, with a root mean square of 4.29. On their own k-mesh, these sums have 0.23 states per eV and atom at the Fermi level.", "The resistivity times λ is 11.0 × 10⁻¹⁶ Ω m² along b, 13.2 along a and 20.3 along c, with a harmonic mean of 13.9."]}, "run_times": {"this_property": ["r²SCAN single point with band energies, 2 runs (7 atoms, 800 k-points): 11 s (bands at 192 k-points) and 20 s (bands at 320 k-points) on 4 vCPUs (AMD EPYC).", "r²SCAN single point with band energies (7 atoms, 800 k-points, bands at 554 k-points): 9 s on 16 vCPUs (AMD EPYC).", "BoltzTraP2, band interpolation and Boltzmann transport, 2 runs (7 atoms): 4 s (3 bands, 192 irreducible k-points) and 5 s (4 bands, 554 irreducible k-points) on 4 vCPUs (AMD EPYC).", "Together these used 5.1 vCPU-minutes."]}}